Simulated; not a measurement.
{"formula": "Mg2CdSe3", "space_group": "Cc", "property": "point defect", "of": {"defect": "interstitial Mg"}, "method": {"name": "HSE06 supercell at one k-point, with the atoms held where r²SCAN+rVV10 left them after a search in PBEsol, and corrected for its size", "program": "VASP 6.6.1, with our DFT code for the band gap and the permittivities, and pydefect 0.10.1 for the correction"}, "notes": ["Charges from +2 to 0 were calculated, in a supercell of 48 atoms whose images lie 11.2 Å apart. There, at one mean-value k-point, away from Γ, VASP relaxed six defect structures with PBEsol, and then, with r²SCAN+rVV10, the best at each charge that the defect held. A relaxation stops, often at its first step in the second functional, once it is predicted to gain under 4 meV more in the first or 8 meV in the second, and that gain is counted. One that runs out of steps may have up to 50 meV left. The size correction (after Kumagai and Oba) uses a static permittivity of 7.5.", "Only its likeliest places were calculated, so a lower one may have been missed. Only the nearest neighbours are listed, so longer bonds may be left out.", "The remaining notes are on the crystal's structure and ground state.", "The gap in r²SCAN+rVV10 is typically 20 to 30% too narrow, by our tests."], "caution": "Some of these results are doubtful; see the notes after them.", "structure": {"cell": {"a": 7.327, "b": 12.691, "c": 7.33, "beta": 109.48}, "sites": [["Mg", "4a", 0, 0.0828, 0], ["Mg", "4a", 0.0017, 0.2488, 0.5], ["Cd", "4a", 0.0019, 0.415, 0.001], ["Se", "4a", 0.3707, 0.0874, 0.1184], ["Se", "4a", 0.373, 0.2552, 0.6287], ["Se", "4a", 0.385, 0.4168, 0.129]], "relaxed_in": "r²SCAN+rVV10", "starting_structure": "a calculated one from the Alexandria database"}, "values": {"host_band_gap_eV": 2.88, "stable_charges": [2, 1, 0], "further_charges_may_be_stable": true, "transition_levels": [{"charges": "+2/+1", "above_valence_band_eV": 2.69, "below_conduction_band_eV": 0.19, "kind": "shallow donor"}, {"charges": "+1/0", "above_valence_band_eV": 2.84, "below_conduction_band_eV": 0.05, "kind": "shallow donor"}]}, "ground_state": {"method": "r²SCAN+rVV10", "program": "our DFT code", "energy_above_hull_meV_per_atom": 17, "magnetic_order": "none"}, "notes_on_the_results": {"notes": ["VASP then ran HSE06 on two of the defect's structures and on the perfect cell, with the atoms held. Those are the states that were stable in r²SCAN or might become so, and the hybrid hasn't tested any other charge. The valence-band top is the perfect cell's highest level, moved by r²SCAN's step from its k-point to the true top, and the gap of 2.9 eV is HSE06's by our DFT code.", "As the Fermi level rises through the gap, the defect's charge goes from +2 to +1, then 0. (+2/+1) is shallow: no deeper state of its electron was found, and a hydrogen-like model with a calculated band mass of 0.2 free-electron masses binds it by roughly 0.19 eV. (+1/0) is shallow: no deeper state of its electron was found, and a hydrogen-like model with a calculated band mass of 0.2 free-electron masses binds it by roughly 0.048 eV. No negative state was found to be stable in the gap.", "Counting from the valence-band top, the study from r²SCAN+rVV10's energies, in the same gap, has (+2/+1) shallow, about 0.19 eV from the conduction-band bottom by a hydrogen-like model; (+1/0) shallow, about 0.048 eV from the conduction-band bottom by a hydrogen-like model.", "At a charge of +2, it has 4 Se at 2.53 Å.", "In HSE06 some of the charge is in a band at a charge of +1, so that state is left out.", "No run was made at a negative charge, since the search stops where PBEsol shows no level of the defect's own for more electrons, so such a state isn't ruled out.", "These further numbers aren't settled. A state at a charge of +1 isn't counted, since some of the charge is in a band. If it is counted, then by HSE06's own states, at +2 and +1, (+2/+1) lies 0.05 eV below the conduction-band bottom. The energy of so spread an electron depends on the cell. At its one k-point, the perfect crystal's lowest empty level lies 0.77 eV above the conduction-band bottom, and the electron gains up to 0.10 eV by exchange with itself.", "A shallow level's depth isn't the hybrid's own, since the model takes its mass and permittivity from the study in r²SCAN. HSE06 often makes so wide a gap too narrow, by a few tenths of an eV or, in the widest, by over 2 eV, so levels may lie further from one edge or both than is given, and one just inside the true gap may be missed."], "on_the_method": {"known_error": "This sort of defect wasn't checked systematically, but donors' levels deeper than 0.1 eV were 0.3 eV from measured ones on average, and anion vacancies' 0.5 eV."}}, "run_times": {"this_property": ["Our DFT code, r²SCAN single point, 2 runs (12 atoms): 19 s (36 k-points) and 56 s (5×5×5 k-mesh) on 4 vCPUs (Intel Xeon).", "Our DFT code, r²SCAN single point with band energies, 2 runs (12 atoms, 36 k-points): 28 s (bands at 13 k-points) and 73 s (bands at 78 k-points) on 4 vCPUs (Intel Xeon).", "Our DFT code, HSE06 single point with band energies (12 atoms, 36 k-points, bands at 1 k-point): 2.1 min on 16 vCPUs (AMD EPYC).", "Our DFT code, r²SCAN single point with band energies (12 atoms, 4×4×4 k-mesh, bands at 4 k-points): 20 s on 4 vCPUs (AMD EPYC).", "Our DFT code, r²SCAN DFPT Γ-point phonons, permittivity and Born charges with their ground state (12 atoms, 60 k-points, further k-points of its own for the field's response): 1.8 min on 16 vCPUs (AMD EPYC).", "pydefect, finite-size charge corrections, 7 runs: 2 to 3 s each on 4 vCPUs (AMD EPYC), summing to 17 s.", "Its runs, timed or not, include those on the perfect crystal, and the semilocal search for the defect's structures."]}}